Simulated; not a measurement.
{"formula": "Y2Mg3Cu", "space_group": "P6_3/mmc", "property": "relaxed structure and formation energy", "method": {"name": "r²SCAN", "program": "dft", "known_error": "On alloys and other crystals with few anions or none in our tests, it missed measured formation enthalpies by 0.05 eV per atom and volumes by 1.5% on average. Its competing phases and elements may have used any of our builds. Put on one zero, their energies agreed within 0.13 meV per atom in nine of ten, but about one magnetic run in fifty ended in another state."}, "notes": ["A learned potential took the relaxation's first steps, and DFT finished it. No distortion of lower symmetry was looked for, except any that an order of spins or orbitals brings, so the crystal may be unstable against one.", "The hull is built from a list of measured and predicted phases of these elements, in the same method. Most of those were relaxed by a learned potential and then loosely by DFT, which in a few left the potential's cell as it was.", "In our tests the cohesive energies of 22 transition metals missed by 0.4 eV per atom on average, and a compound carries its elements' errors in proportion.", "The states at the Fermi level are averaged over about 0.1 eV.", "The formation energy is relative to hcp Y (ferromagnetic in r²SCAN, unlike the real metal; the moments lower that metal by about 40 meV per Y atom), hcp Mg and fcc Cu.", "Our list of phases has no other structure of this formula, so none was compared."], "structure": {"cell": {"a": 5.893, "c": 9.289}, "sites": [["Y", "4f", "1/3", "2/3", 0.0589], ["Mg", "6h", 0.8365, 0.673, 0.25], ["Cu", "2a", 0, 0, 0]], "relaxed_in": "r²SCAN", "before_relaxation": {"source": "a calculated one from the Alexandria database", "space_group": "P6_3/mmc", "cell": {"a": 5.94, "c": 9.195}, "sites": [["Y", "4f", "1/3", "2/3", 0.0608], ["Mg", "6h", 0.836, 0.672, 0.25], ["Cu", "2a", 0, 0, 0]]}}, "values": {"formation_energy_eV_per_atom": -0.065, "energy_above_hull_meV_per_atom": 92, "cohesive_energy_eV_per_atom": 2.94, "band_gap_eV": 0.0, "states_at_fermi_level_per_eV_per_atom": 0.89, "unenhanced_sommerfeld_coefficient_mJ_per_K2_per_mol_of_atoms": 2.09, "density_g_per_cm3": 3.74, "volume_Å3_per_atom": 23.28, "magnetic_order": "none", "dimensions_of_bonding": 3, "is_polar": false, "nearest_neighbours_Å": {"Mg–Cu": 2.86, "Y–Mg": 3.35}, "neighbours": {"Y": "9 Mg (3 at 3.35 and 6 at 3.44 Å), 3 Cu at 3.45 Å and 4 Y (1 at 3.55 and 3 at 3.57 Å)", "Mg": "2 Cu at 2.86 Å, 4 Mg (2 at 2.89 and 2 at 3.00 Å) and 6 Y (2 at 3.35 and 4 at 3.44 Å) [icosahedron]", "Cu": "6 Mg at 2.86 Å and 6 Y at 3.45 Å [icosahedron]"}, "lowest_mixture_of_other_formulas": [{"formula": "YMg2", "space_group": "P6_3/mmc", "share_of_atoms": 0.5, "formation_energy_eV_per_atom": -0.108, "structure_is_from": "the Materials Project"}, {"formula": "Y2MgCu2", "space_group": "P4/mbm", "share_of_atoms": 0.318, "formation_energy_eV_per_atom": -0.232, "structure_is_from": "the Materials Project"}, {"formula": "Y5Mg13Cu5", "space_group": "Cmcm", "share_of_atoms": 0.182, "formation_energy_eV_per_atom": -0.157, "structure_is_from": "the Materials Project"}], "energy_above_that_mixture_meV_per_atom": 92}, "notes_on_the_results": {"notes": ["No lower state came from starting with parallel or opposed spins. The first, coarse run had moments, which died in the relaxation."]}, "run_times": {"relaxation_and_ground_state": ["The learned potential PET-MAD, first guess at the structure, which DFT may not use (12 atoms): 9 s on 4 vCPUs (AMD EPYC).", "r²SCAN single point, 12 runs (12 atoms): from 13 s (144 k-points, light settings) to 44 s (144 k-points, spin-polarised, light settings) on 4 vCPUs (Intel Xeon), summing to 6.8 min.", "r²SCAN single point, 4 runs (24 atoms, 72 k-points, spin-polarised, light settings): 28 s to 1.8 min each on 16 vCPUs (Intel Xeon), summing to 3.9 min.", "r²SCAN relaxation, 2 runs (12 atoms, 196 k-points, spin-polarised, 5 steps): 19 to 31 s each on 16 vCPUs (Intel Xeon).", "r²SCAN single point with band energies (12 atoms, 245 k-points, bands at 88 k-points): 15 s on 16 vCPUs (Intel Xeon).", "Together these used 1.8 vCPU-hours."]}}